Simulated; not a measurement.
{"formula": "LaBi5", "space_group": "Cmmm", "property": "orbital make-up of the electronic states", "method": {"name": "r²SCAN+rVV10, with Löwdin's projections of the states", "program": "our DFT code", "known_error": "In our tests on 61 crystals, our DFT code and VASP agreed within 0.05 eV on a centre and 1 point on a share nine times in ten, but another choice of orbitals often changes a share by 10 to 60% of itself, and typically moves a centre by 0.1 eV, or by 0.3 for an early metal's d and 0.7 for a metal's p."}, "notes": ["Our DFT code projects the states on free atoms' orbitals, made orthogonal by Löwdin's method, and our own script averages over energy, so counts and shares are approximate.", "A shell's centre is the mean energy of the middle 80% of its filled states, over all its element's atoms, and its marks are the means around their 10% and 90% points. Its count includes its share of the bonds, so a formally empty shell has one too.", "Energies are from the Fermi level, and states are counted down to −12 eV, or −17 for La 5d, Bi 6s and Bi 6p. A shell may have gaps between its marks, so its centre is a mean and needn't be a level. Weight in a distant band can pull a mark far out, and the centre too.", "Densities of states are of both spins, and are converged to about 5%, except beside narrow peaks and in dips. Those at the Fermi level are averaged over about 0.1 eV, so beside a steep edge they take in its tail.", "The rest of the states lies in shells that aren't named, such as most elements' outer s, or in no orbital, as between the atoms. Most metals' empty p shells aren't projected on, so their neighbours' counts and shares take in part of that weight.", "The d shell of La is wide enough to take in part of the neighbours' states, so its weight in the filled states and at the Fermi level can be too high.", "The f shell of La is empty in the free atom, so its count is mixed in from other states, and its weight in the filled states and at the Fermi level depends much on the projection.", "These states are calculated without spin–orbit coupling, which would split Bi 6p."], "caution": "The crystal's structure or ground state is in some doubt; see the notes after the results.", "values": {"filled_shells": {"La 5d": {"electrons_per_atom": 2.2, "centre_eV": null, "lower_mark_eV": null, "upper_mark_eV": -0.6}, "La 4f": {"electrons_per_atom": 0.2, "centre_eV": -1.17, "lower_mark_eV": -4.5, "upper_mark_eV": -0.1}, "Bi 6s": {"electrons_per_atom": 1.9, "centre_eV": -10.91, "lower_mark_eV": -12.5, "upper_mark_eV": -6.5}, "Bi 6p": {"electrons_per_atom": 3.1, "centre_eV": -2.73, "lower_mark_eV": -6.2, "upper_mark_eV": -0.7}}, "states_at_the_fermi_level_per_eV_per_atom": 0.51, "mean_states_per_eV_per_atom_in_ranges_from_the_fermi_level": {"−1.5 to 0 eV": 0.56, "−0.3 to 0 eV": 0.47, "0 to 0.3 eV": 0.59, "0 to 1.5 eV": 0.66}, "shares_at_the_fermi_level_percent": {"Bi 6p": 73, "La 5d": 13, "La 4f": 6, "Bi 6s": 4, "the rest": 3}, "states_at_the_fermi_level_per_eV_per_atom_of_its_element": {"La 5d": 0.41, "La 4f": 0.18, "Bi 6s": 0.028, "Bi 6p": 0.45}}, "structure": {"cell": {"a": 4.894, "b": 16.353, "c": 4.679}, "sites": [["La", "2a", 0, 0, 0], ["Bi", "2c", 0.5, 0, 0.5], ["Bi", "4i", 0, 0.3483, 0], ["Bi", "4j", 0, 0.1795, 0.5]], "relaxed_in": "r²SCAN+rVV10", "starting_structure": "a calculated one from the Alexandria database"}, "ground_state": {"method": "r²SCAN+rVV10", "program": "our DFT code", "energy_above_hull_meV_per_atom": 91, "magnetic_order": "none"}, "notes_on_the_results": {"notes": ["Part of La 5d lies far down, among the s bands, which pull its lower mark down to −9.3 eV, and can pull its centre too, which comes out at −2.65 eV, so neither is given as a value.", "Within 1.5 eV of the Fermi level the density of states, per eV and atom and averaged over about 0.1 eV, is highest (0.89) at −0.90 eV. Within 1.5 eV of the Fermi level it is lowest (0.46) at −0.55 eV.", "The remaining notes are on the crystal's structure and ground state.", "Learned potentials relaxed some other structures of this formula and put them higher, and DFT didn't calculate them, so one may still be lower.", "Spin–orbit coupling takes the ground state's density of states at the Fermi level from 0.51 to 0.67 per eV per atom. So large a change may come from a sharp peak, and is then unreliable."]}, "run_times": {"this_property": ["Our DFT code, r²SCAN+rVV10 single point with density of states (6 atoms, 8×8×8 k-mesh, 14×14×14 k-mesh for the density of states): 35 s on 16 vCPUs (Intel Xeon)."]}}